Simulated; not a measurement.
{"formula": "GdBi2O4Cl", "space_group": "P4/mmm", "property": "infrared spectrum", "method": {"name": "r²SCAN, from the harmonic vibrations at Γ and the Born charges, with those charges from Berry phases, and with the electronic permittivity in PBEsol", "program": "dft", "known_error": "In our tests of r²SCAN on 200 measured infrared and Raman lines of 41 crystals, half of the frequencies were within 1.6% and nine in ten within 7%, soft ones worst, but no intensity was compared with a measurement; none of those tests was on a magnet."}, "notes": ["By symmetry, the optical modes are 2A1g + B1g + 3Eg, seen in Raman spectra alone; 3A2u + 4Eu, seen in infrared spectra alone; and B2u, seen in neither.", "Only a few kinds of bond are examined in naming a mode's motion, so it may also stretch others.", "The lines are at their harmonic, transverse frequencies. Stability away from Γ wasn't calculated. Intensities are areas, averaged over directions and for a mole of the formula as it's written. A relative one has the largest as 100, and is null where symmetry forbids the line. Brackets give the direction of the field that is absorbed. Only the main shares of the kinetic energy are given.", "The values leave out spin–orbit coupling.", "The remaining notes are on the crystal's structure and ground state.", "The gap in r²SCAN is typically 20 to 30% too narrow, by our tests.", "With spin–orbit coupling a gap in r²SCAN is usually too narrow, so it needn't be nearer the real one than the gap without.", "r²SCAN can choose the wrong magnetic order, or give one to a crystal that really has none."], "caution": "Some of these results are doubtful; see the notes after them.", "values": {"infrared_active_lines": 7, "strongest_line_cm-1": 272, "its_intensity_km_per_mol": 4317, "total_intensity_km_per_mol": 6905, "highest_polar_longitudinal_frequency_cm-1": 523, "lines": [{"frequency_cm-1": 56, "symmetry": "Eg", "relative_intensity": null, "raman_active": true, "kinetic_energy": "Bi 96%"}, {"frequency_cm-1": 88, "symmetry": "Eu (⊥ c)", "relative_intensity": 14, "raman_active": false, "kinetic_energy": "Cl 83%"}, {"frequency_cm-1": 107, "symmetry": "A2u (∥ c)", "relative_intensity": 7, "raman_active": false, "kinetic_energy": "Cl 87%"}, {"frequency_cm-1": 108, "symmetry": "Eu (⊥ c)", "relative_intensity": 0, "raman_active": false, "kinetic_energy": "Gd 68%, Bi 20%"}, {"frequency_cm-1": 123, "symmetry": "A1g", "relative_intensity": null, "raman_active": true, "kinetic_energy": "Bi 96%"}, {"frequency_cm-1": 199, "symmetry": "A2u (∥ c)", "relative_intensity": 0, "raman_active": false, "kinetic_energy": "Gd 61%, Bi 33%"}, {"frequency_cm-1": 272, "symmetry": "Eu (⊥ c)", "relative_intensity": 100, "raman_active": false, "kinetic_energy": "O 89%", "motion": "stretches Bi–O"}, {"frequency_cm-1": 277, "symmetry": "Eg", "relative_intensity": null, "raman_active": true, "kinetic_energy": "O 96%", "motion": "stretches Bi–O"}, {"frequency_cm-1": 314, "symmetry": "B2u", "relative_intensity": null, "raman_active": false, "kinetic_energy": "O 100%"}, {"frequency_cm-1": 419, "symmetry": "B1g", "relative_intensity": null, "raman_active": true, "kinetic_energy": "O 100%"}, {"frequency_cm-1": 426, "symmetry": "A2u (∥ c)", "relative_intensity": 26, "raman_active": false, "kinetic_energy": "O 89%"}, {"frequency_cm-1": 455, "symmetry": "Eu (⊥ c)", "relative_intensity": 13, "raman_active": false, "kinetic_energy": "O 100%", "motion": "stretches Bi–O"}, {"frequency_cm-1": 460, "symmetry": "Eg", "relative_intensity": null, "raman_active": true, "kinetic_energy": "O 100%", "motion": "stretches Bi–O"}, {"frequency_cm-1": 540, "symmetry": "A1g", "relative_intensity": null, "raman_active": true, "kinetic_energy": "O 96%", "motion": "stretches Bi–O"}]}, "structure": {"cell": {"a": 3.885, "c": 9.02}, "sites": [["Gd", "1a", 0, 0, 0], ["Bi", "2h", 0.5, 0.5, 0.2787], ["O", "4i", 0, 0.5, 0.157], ["Cl", "1b", 0, 0, 0.5]], "relaxed_in": "r²SCAN", "starting_structure": "a measured one from the Crystallography Open Database"}, "ground_state": {"method": "r²SCAN", "program": "dft", "energy_above_hull_meV_per_atom": 0, "magnetic_order": "antiferromagnetic"}, "notes_on_the_results": {"notes": ["HSE06 gave no electronic permittivity. The response to a field didn't converge with the k-points of our usual mesh, and no finer one was run. So PBEsol stood in for HSE06. In our tests PBEsol+U's value was 8 to 34% above HSE06's in seven magnets, and 81% in one with a narrow gap, so it doesn't compare well with another crystal's in HSE06.", "The Born charges, as means over directions and each element's atoms, are 4.17 for Gd, 4.25 for Bi, −2.70 for O and −1.87 for Cl. A line's dipole needn't follow from the mean Born charges, since their principal values run from 2.70 to 5.03 for Bi and from −3.77 to −2.13 for O."]}, "run_times": {"this_property": ["r²SCAN finite-difference Γ-point phonons with their ground state (16 atoms, 75 k-points, spin-polarised): 2.0 min on 16 vCPUs (AMD EPYC).", "r²SCAN single point with Berry-phase polarisation, 11 runs (16 atoms, 6×6×6 k-mesh, spin-polarised): 10 to 65 s each on 16 vCPUs (AMD EPYC), summing to 5.5 min.", "HSE06 single point (16 atoms, 25 k-points, spin-polarised): 20 s on 16 vCPUs (AMD EPYC).", "HSE06 DFPT permittivity and Born charges with their ground state (16 atoms, 25 k-points, spin-polarised): 10 min on 32 vCPUs (AMD EPYC).", "PBEsol single point (16 atoms, 36 k-points, spin-polarised): 10 s on 4 vCPUs (AMD EPYC).", "PBEsol single point (16 atoms, 147 k-points, spin-polarised): 15 s on 4 vCPUs (AMD EPYC).", "PBEsol single point with band energies (16 atoms, 147 k-points, bands at 49 k-points, spin-polarised): 8 s on 16 vCPUs (AMD EPYC).", "PBEsol single point with band energies (16 atoms, 147 k-points, bands at 14 k-points, spin-polarised): 18 s on 4 vCPUs (AMD EPYC).", "PBEsol DFPT permittivity and Born charges with their ground state (16 atoms, 100 k-points, further k-points of its own for the field's response, spin-polarised): 58 s on 16 vCPUs (AMD EPYC).", "Together these used 7.8 vCPU-hours."]}}